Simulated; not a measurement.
{"formula": "Ni5Pt2Ga2", "space_group": "C2/m", "property": "electric field gradients and quadrupole couplings", "method": {"name": "r²SCAN", "program": "our DFT code", "known_error": "These runs use our DFT code's usual PAW data, as the ground state did."}, "notes": ["The gradients are for atoms at rest. Vzz is the tensor's principal value of largest size. A coupling is the size of eQVzz/h, for the isotope's tabulated quadrupole moment Q (Stone, IAEA, INDC(NDS)-0833, 2021). A site's number counts its element's sites in the structure's order.", "Spin–orbit coupling is left out, which can move the gradients at and beside Pt. In our tests it moved some heavy elements' by next to nothing, and Bi's in Bi₂Se₃ by over half.", "We haven't compared a gradient at Pt with measurement, so the known error doesn't cover it.", "The gradients are those of the magnetic state, whose order, uneven filling of the orbitals or slight distortion can give a site a gradient or an asymmetry that the structure's symmetry forbids. Where it makes a site's atoms differ, the largest is given. An NQR line leaves out the hyperfine field of that order, which would split it.", "The remaining notes are on the crystal's structure and ground state.", "r²SCAN can give a metal moments that are too large, or that the real one lacks, and can choose the wrong order."], "caution": "Some of these results are doubtful; see the notes after them.", "structure": {"cell": {"a": 11.139, "b": 3.572, "c": 5.856, "beta": 108.15}, "sites": [["Ni", "2a", 0, 0, 0], ["Ni", "4i", 0.2244, 0, 0.3248], ["Ni", "4i", 0.3322, 0, 0.9969], ["Pt", "4i", 0.441, 0, 0.6718], ["Ga", "4i", 0.1239, 0, 0.6898]], "relaxed_in": "r²SCAN", "starting_structure": "a calculated one from the Alexandria database"}, "values": {"sites": {"Ni1": {"Vzz_1e21_V_per_m2": -2.08, "asymmetry": 0.3, "isotope": "61Ni", "quadrupole_coupling_size_MHz": 8.13, "highest_NQR_line_MHz": 4.12}, "Ni2": {"Vzz_1e21_V_per_m2": -1.73, "asymmetry": 0.02, "isotope": "61Ni", "quadrupole_coupling_size_MHz": 6.79, "highest_NQR_line_MHz": 3.39}, "Ni3": {"Vzz_1e21_V_per_m2": -1.73, "asymmetry": 0.97, "isotope": "61Ni", "quadrupole_coupling_size_MHz": 6.77, "highest_NQR_line_MHz": 3.88}, "Pt": {"Vzz_1e21_V_per_m2": 10.9, "asymmetry": 0.54, "Vzz_axis": "along b"}, "Ga": {"Vzz_1e21_V_per_m2": -1.61, "asymmetry": 0.23, "isotope": "69Ga", "quadrupole_coupling_size_MHz": 6.66, "highest_NQR_line_MHz": 3.36}}}, "ground_state": {"method": "r²SCAN", "program": "our DFT code", "energy_above_hull_meV_per_atom": 81, "magnetic_order": "ferromagnetic", "kind_of_order_is_decided_in_this_method": false}, "notes_on_the_results": {"notes": ["By Löwdin's projections in our DFT code, Pt's d orbitals hold 9.04 electrons, and dxy + dx²−y² − (dxz + dyz)/2 − dz² is −0.01, with z along the axis of Vzz. These counts move charge from anions to cations, so they compare only between sites with like neighbours, and to about 0.03 electron. A positive imbalance makes Vzz more positive, but uneven p orbitals, which aren't counted, often outweigh it.", "The gradient at Pt is what is left of large parts that cancel.", "The gradient at Ni1, Ni2 and Ni3 is less sure than the known error says. In our repeats of gradients over 0.3 × 10²¹ V/m² that passed our other checks, our DFT code's and VASP's sizes differed by over a quarter at 17 of 48 sites of Ni, against 4% of the sites of most other elements.", "At Ni1, Ni2, Ni3 and Ga, a coarser mesh of k-points may change the gradient by up to a quarter, or by 0.04 × 10²¹ V/m² where it is small.", "Where the asymmetry is near 1, Vzz's sign and axis say little.", "The remaining notes are on the crystal's structure and ground state.", "The magnetic order is undecided, since the lowest states are too close to rank with confidence."]}, "run_times": {"this_property": ["Our DFT code, r²SCAN single point with electric field gradients (9 atoms, 3,888 k-points, spin-polarised): 5.1 min on 16 vCPUs (Intel Xeon).", "Our DFT code, r²SCAN single point with electric field gradients on a coarser k-mesh as a check (9 atoms, 1,760 k-points, spin-polarised): 76 s on 16 vCPUs (Intel Xeon).", "Our DFT code, r²SCAN single point (9 atoms, 960 k-points, spin-polarised): 87 s on 16 vCPUs (AMD EPYC).", "Together these used 2.1 vCPU-hours."]}}